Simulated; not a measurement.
{"material": "amorphous SiO₂/largely crystalline HfO₂ with an oxide layer of 50% Ac and 50% Hg", "family": "dipole layers between amorphous silica and largely crystalline hafnia", "design": {"dopant": "Hg", "codopant": "Ac", "share": 50}, "added_cations_1e14_per_cm2": {"Ac": 3.63, "Hg": 3.63}, "method": "Learned potentials made this structure. NEP89 quenched the two films, and PET-MAD relaxed them, and then, with every mass set to 25 u, melted the middle of the stack at 5000 K, held it at 3200 K for 4.5 ps, cooled it to 1400 K in 9 ps and then to 100 K, and relaxed it. r²SCAN at 500 eV (PAW, Γ point, dipole correction) then relaxed it for up to 12 steps, towards 0.12 eV/Å. Atoms tagged 0 stayed where the potentials put them, and those tagged 2 moved as one body. The undoped stacks' and crystalline oxides' values were calculated beforehand in the DFT code, with the same PAW files. A threshold shift is the vacuum step of a blank, which is the same stack with a layer of HfO₂, less this stack's.", "check_against_measurements": "This method missed its check: for six elements, differences between mean shifts were 0.32 V off, where 0.25 was allowed and predicting no change gives 0.44. That supports a large change's direction, and not its size. The other quantities are unchecked. No measured shift was compared for Ac. No measured shift was compared for Hg.", "limits": "There is no silicon channel, gate metal or fixed charge, and the layer was put at the interface by hand. The potentials have no explicit long-range electrostatics. PET-MAD's energies favour large dipoles more than r²SCAN's do, so it probably exaggerates differences between layers. The slab's free faces can set its gap. The melt's height is fixed by an assumed volume for each oxide, which the added thickness mostly repeats.", "note": "This is one small glass. Its step scatters from glass to glass by 0.6 to 1.2 V, depending on the layer, so only the mean of many is a prediction. A state's shares are as the DFT code divides it among the atoms, and another division would give other shares.", "zero_of_the_shifts": "The blank only adds HfO₂ to HfO₂, which should shift nothing, yet its vacuum step lies 0.26 ± 0.05 V from that of the stack with no layer, for an unknown cause. So the zero of these shifts is unsure by about that much, and those from the blank were mostly more negative than the measured ones.", "r2SCAN": {"vacuum_step_hafnia_less_silica_eV": -0.268, "slab_gap_eV": 0.321, "highest_filled_state_shares": {"O": 0.95, "Si": 0.0, "Hf": 0.05, "Hg": 0.0, "Ac": 0.0}, "lowest_empty_state_shares": {"O": 0.5, "Si": 0.02, "Hf": 0.02, "Hg": 0.45, "Ac": 0.02}, "threshold_shift_V": -0.823, "largest_force_left_eV_per_angstrom": 0.557, "dopants": {"Ac": {"effective_coordination_number": 4.57, "oxygen_bond_angstrom": 2.452, "share_of_its_oxygens_on_Si": 0.31, "share_of_its_oxygens_on_Hf": 0.69}, "Hg": {"effective_coordination_number": 2.74, "oxygen_bond_angstrom": 2.137, "share_of_its_oxygens_on_Si": 0.55, "share_of_its_oxygens_on_Hf": 0.64}}, "Si_O_Si_bridges": 42, "oxygens_on_one_Si": 12, "O_O_bonds": 0}, "structure_from_the_learned_potentials": {"cell_angstrom": [10.5, 10.5, 30.0], "elements": "O O O Si O O Si Si O O O O O O Si O O Si Si O O O Si O O Si Si Si Si O O O Si Si O O O O O O O O O Si O Si O O O O O O Si Si Si O Si O Si O Si O O Si O Si Si O O O O O O O Hf Hf O O O Hf O O O Hf O Hf Hf O O O O Hf O Hf O O Hf O Hf O Hf O O Hf O Hf O O O O O O Hf O O O O Hf Hf Hf O O O O O Hf O Hf O O O Hf Hf Hf O O Hf O Hf O O O O O Hg Hg Ac Ac O O O Ac O O O O Ac Hg O Hg O O", "tags": "010101000100110001111001111100000010100001110011001100111000000011110011212111122111122221111111211112222122122221112211222111121211211221221121111111111111111111", "positions_angstrom": [[1.491, 1.993, 9.025], [2.59, 2.255, 13.287], [9.067, 2.102, 5.519], [4.624, 9.262, 11.997], [9.126, 8.83, 7.676], [4.487, 5.209, 11.004], [10.117, 4.784, 8.4], [3.852, 3.66, 6.688], [1.049, 8.034, 7.743], [4.29, 8.79, 10.495], [8.272, 7.332, 5.676], [5.706, 0.946, 8.246], [7.178, 2.013, 10.113], [0.278, 10.152, 9.241], [5.2, 6.271, 7.302], [8.322, 10.027, 5.481], [3.523, 3.583, 8.248], [0.574, 1.047, 10.0], [4.276, 10.379, 16.846], [3.024, 0.86, 17.295], [9.044, 6.344, 11.837], [2.605, 4.09, 5.775], [10.39, 8.672, 8.679], [1.377, 0.756, 11.389], [0.559, 7.991, 12.447], [8.362, 2.262, 11.196], [7.239, 9.084, 11.04], [9.595, 4.823, 11.537], [1.323, 4.971, 6.15], [8.034, 4.657, 5.872], [4.728, 7.453, 6.296], [4.507, 6.543, 8.75], [7.152, 0.854, 8.997], [3.943, 8.838, 6.592], [2.527, 6.938, 10.142], [4.949, 4.838, 6.598], [10.113, 4.786, 10.001], [9.481, 3.463, 7.696], [6.614, 1.457, 5.8], [8.233, 0.871, 7.778], [0.058, 4.29, 5.41], [7.429, 9.946, 9.706], [3.635, 6.201, 15.658], [3.676, 7.798, 9.383], [1.112, 4.947, 7.778], [1.286, 8.006, 6.13], [9.724, 1.863, 10.388], [3.498, 2.083, 10.695], [4.82, 10.1, 6.165], [6.773, 6.34, 7.563], [0.146, 5.069, 19.16], [10.093, 7.745, 9.947], [9.26, 3.594, 6.079], [5.319, 1.043, 6.655], [2.717, 2.984, 9.537], [4.633, 7.883, 12.872], [2.809, 1.311, 11.985], [9.29, 6.03, 7.761], [9.034, 8.709, 6.052], [0.013, 8.662, 5.402], [8.076, 6.075, 6.679], [2.578, 8.879, 5.742], [1.52, 6.485, 5.653], [8.101, 0.973, 6.155], [6.161, 9.822, 12.01], [2.9, 5.553, 10.995], [9.773, 7.803, 11.525], [2.445, 5.747, 12.498], [3.565, 8.89, 8.171], [4.25, 2.17, 6.259], [3.65, 10.472, 12.447], [8.675, 8.971, 11.833], [6.931, 5.414, 23.891], [10.362, 4.308, 12.829], [4.218, 5.651, 23.991], [4.768, 9.614, 20.225], [6.114, 2.387, 18.453], [1.42, 10.48, 20.327], [8.319, 1.635, 12.638], [4.335, 1.748, 24.03], [8.242, 0.3, 24.033], [3.411, 8.57, 19.002], [7.109, 3.832, 20.571], [1.526, 8.56, 19.738], [1.98, 3.512, 18.039], [7.0, 7.342, 23.205], [1.436, 3.607, 22.422], [5.297, 7.364, 24.424], [0.016, 3.532, 24.01], [5.478, 10.044, 17.941], [6.349, 0.352, 20.538], [6.734, 1.426, 16.823], [8.786, 8.543, 16.772], [10.179, 6.988, 17.207], [8.324, 1.473, 21.659], [1.752, 6.676, 17.931], [9.593, 9.122, 23.826], [8.689, 2.985, 18.503], [3.753, 7.146, 17.398], [8.514, 1.001, 15.916], [9.813, 10.449, 17.185], [8.059, 8.1, 24.598], [8.346, 6.224, 22.06], [9.209, 5.151, 23.585], [5.726, 1.998, 22.598], [2.351, 5.129, 19.362], [2.749, 2.158, 22.949], [4.929, 5.438, 22.176], [5.176, 0.721, 15.769], [2.364, 5.064, 23.428], [3.013, 0.04, 24.19], [8.518, 9.055, 22.116], [6.42, 3.92, 22.443], [5.94, 7.292, 17.101], [3.389, 9.461, 21.81], [0.433, 3.229, 15.685], [10.292, 6.811, 24.071], [4.208, 8.978, 23.66], [10.436, 3.546, 17.673], [2.226, 1.664, 19.14], [4.666, 3.699, 24.505], [5.526, 0.059, 24.151], [8.054, 3.338, 23.489], [6.92, 3.26, 16.015], [8.182, 3.936, 11.465], [9.383, 6.142, 20.357], [8.009, 0.17, 18.343], [9.42, 1.843, 23.368], [6.124, 8.141, 19.756], [0.241, 0.394, 23.978], [2.238, 6.625, 20.788], [7.566, 1.88, 19.826], [6.862, 0.158, 22.525], [7.104, 8.58, 18.202], [3.839, 0.896, 19.822], [2.912, 7.392, 23.886], [1.722, 0.262, 22.457], [2.243, 3.437, 20.525], [1.328, 6.869, 22.679], [5.833, 8.812, 22.257], [0.422, 1.882, 21.934], [0.058, 5.136, 21.948], [0.87, 8.838, 22.794], [0.351, 8.888, 18.168], [5.27, 7.804, 14.918], [8.015, 7.814, 14.592], [6.236, 5.96, 12.049], [6.717, 4.749, 17.975], [9.35, 5.133, 16.812], [4.172, 5.521, 18.567], [10.466, 7.639, 20.68], [8.844, 2.956, 14.505], [2.155, 4.269, 10.325], [6.791, 7.595, 10.681], [0.549, 10.452, 15.558], [8.365, 6.844, 18.756], [1.68, 5.227, 14.506], [0.55, 9.21, 14.02], [0.302, 7.01, 15.386], [2.204, 1.569, 15.289], [0.34, 1.437, 18.105], [3.711, 8.983, 16.249]]}, "structure_after_r2SCAN": {"cell_angstrom": [10.5, 10.5, 30.0], "elements": "O O O Si O O Si Si O O O O O O Si O O Si Si O O O Si O O Si Si Si Si O O O Si Si O O O O O O O O O Si O Si O O O O O O Si Si Si O Si O Si O Si O O Si O Si Si O O O O O O O Hf Hf O O O Hf O O O Hf O Hf Hf O O O O Hf O Hf O O Hf O Hf O Hf O O Hf O Hf O O O O O O Hf O O O O Hf Hf Hf O O O O O Hf O Hf O O O Hf Hf Hf O O Hf O Hf O O O O O Hg Hg Ac Ac O O O Ac O O O O Ac Hg O Hg O O", "tags": "010101000100110001111001111100000010100001110011001100111000000011110011212111122111122221111111211112222122122221112211222111121211211221221121111111111111111111", "positions_angstrom": [[1.491, 1.993, 9.025], [2.778, 2.247, 13.31], [9.067, 2.102, 5.519], [4.656, 9.22, 12.004], [9.126, 8.83, 7.676], [4.227, 5.302, 11.167], [10.117, 4.784, 8.4], [3.852, 3.66, 6.688], [1.049, 8.034, 7.743], [4.318, 8.65, 10.537], [8.272, 7.332, 5.676], [5.706, 0.946, 8.246], [7.163, 2.089, 10.021], [0.319, 10.125, 9.294], [5.2, 6.271, 7.302], [8.322, 10.027, 5.481], [3.523, 3.583, 8.248], [0.585, 1.054, 10.011], [4.198, 10.046, 16.632], [3.001, 0.542, 17.168], [9.258, 6.316, 11.998], [2.605, 4.09, 5.775], [10.39, 8.672, 8.679], [1.37, 0.871, 11.432], [0.746, 8.267, 12.124], [8.342, 2.267, 11.12], [7.273, 9.058, 11.062], [9.668, 4.772, 11.557], [1.323, 4.971, 6.15], [8.034, 4.657, 5.872], [4.728, 7.453, 6.296], [4.507, 6.543, 8.75], [7.152, 0.854, 8.997], [3.943, 8.838, 6.592], [2.416, 6.946, 10.014], [4.949, 4.838, 6.598], [10.095, 4.824, 9.997], [9.481, 3.463, 7.696], [6.614, 1.457, 5.8], [8.233, 0.871, 7.778], [0.058, 4.29, 5.41], [7.508, 10.009, 9.798], [3.689, 5.906, 15.398], [3.637, 7.777, 9.364], [1.112, 4.947, 7.778], [1.286, 8.006, 6.13], [9.708, 1.855, 10.34], [3.529, 2.103, 10.676], [4.82, 10.1, 6.165], [6.773, 6.34, 7.563], [0.107, 4.752, 18.946], [9.936, 7.757, 9.922], [9.26, 3.594, 6.079], [5.319, 1.043, 6.655], [2.713, 2.979, 9.526], [4.745, 7.848, 12.91], [2.858, 1.325, 11.973], [9.29, 6.03, 7.761], [9.034, 8.709, 6.052], [0.013, 8.662, 5.402], [8.076, 6.075, 6.679], [2.578, 8.879, 5.742], [1.52, 6.485, 5.653], [8.101, 0.973, 6.155], [6.189, 9.782, 12.023], [2.658, 5.602, 10.961], [9.884, 7.777, 11.522], [1.918, 5.829, 12.32], [3.565, 8.89, 8.171], [4.25, 2.17, 6.259], [3.646, 10.42, 12.373], [8.672, 8.879, 12.014], [6.876, 5.075, 23.65], [10.368, 3.988, 12.75], [4.164, 5.312, 23.75], [4.679, 9.258, 20.017], [6.037, 1.994, 18.236], [1.35, 10.165, 20.092], [8.156, 1.522, 12.49], [4.28, 1.41, 23.789], [8.188, -0.039, 23.792], [3.291, 8.282, 18.74], [7.037, 3.48, 20.307], [1.425, 8.268, 19.542], [1.973, 3.188, 17.828], [6.945, 7.003, 22.963], [1.381, 3.268, 22.181], [5.242, 7.025, 24.183], [-0.039, 3.193, 23.769], [5.434, 9.721, 17.682], [6.313, -0.044, 20.272], [6.653, 1.079, 16.585], [8.654, 8.267, 16.332], [10.148, 6.647, 16.89], [8.261, 1.142, 21.413], [1.675, 6.295, 17.557], [9.538, 8.783, 23.585], [8.618, 2.618, 18.221], [3.613, 6.852, 17.126], [8.454, 0.583, 15.677], [9.844, 10.216, 17.074], [8.004, 7.761, 24.356], [8.291, 5.885, 21.819], [9.154, 4.812, 23.344], [5.671, 1.659, 22.356], [2.292, 4.812, 19.123], [2.694, 1.819, 22.708], [4.874, 5.099, 21.935], [5.068, 0.411, 15.534], [2.309, 4.725, 23.187], [2.958, -0.298, 23.949], [8.463, 8.716, 21.874], [6.366, 3.581, 22.202], [5.922, 7.065, 16.74], [3.302, 9.084, 21.56], [0.448, 2.82, 15.546], [10.237, 6.472, 23.829], [4.153, 8.639, 23.419], [10.408, 3.234, 17.508], [2.215, 1.368, 19.006], [4.611, 3.36, 24.264], [5.472, -0.28, 23.91], [7.999, 2.999, 23.248], [6.802, 2.905, 15.82], [8.2, 3.944, 11.427], [9.324, 5.821, 20.118], [7.986, -0.207, 18.141], [9.365, 1.504, 23.126], [6.001, 7.744, 19.441], [0.186, 0.055, 23.737], [2.151, 6.348, 20.502], [7.521, 1.5, 19.592], [6.808, -0.181, 22.284], [7.071, 8.284, 18.002], [3.794, 0.567, 19.707], [2.857, 7.053, 23.645], [1.667, -0.077, 22.216], [2.263, 3.153, 20.309], [1.273, 6.53, 22.438], [5.778, 8.474, 22.016], [0.367, 1.551, 21.675], [0.003, 4.808, 21.689], [0.815, 8.499, 22.552], [0.188, 8.534, 17.947], [5.392, 7.55, 14.8], [8.451, 8.771, 14.308], [6.249, 5.766, 11.789], [6.542, 4.358, 17.857], [9.443, 4.788, 16.486], [4.101, 5.25, 18.302], [10.37, 7.323, 20.441], [8.834, 2.735, 14.424], [2.081, 4.249, 10.273], [6.927, 7.569, 10.644], [0.655, 10.178, 15.547], [8.363, 6.592, 18.437], [1.689, 4.916, 14.388], [0.872, 9.092, 13.925], [0.23, 6.838, 15.081], [2.245, 1.41, 15.251], [0.308, 1.145, 18.005], [3.618, 8.675, 16.009]]}, "run_times": ["melt and quench of 2 cells with the learned potential PET-MAD, 64 runs (162 atoms): 2,187 to 12,971 s each on 4 vCPUs (AMD EPYC, Intel Xeon).", "r²SCAN relaxation, 117 runs (162 atoms): 395 to 4,771 s each on 16 vCPUs (AMD EPYC, Intel Xeon).", "HSE06 single point (162 atoms): 1,364 s on 16 vCPUs (AMD EPYC)."]}